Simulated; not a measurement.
{"formula": "Rh2TiSn", "space_group": "I4/mmm", "property": "relaxed structure and ground state", "method": {"name": "PBEsol", "program": "dft", "in_general": "The crystal is relaxed with density functional theory in a plane-wave PAW code, using PBEsol, a GGA functional, with spin. DFT starts from a learned potential's guess (PET-MAD or PET-OMat) where that lies near the starting structure, and from the starting structure too where the guess goes far. A few collinear magnetic orders are tried wherever a moment survives, and the relaxation keeps the starting symmetry unless such an order lowers it. All this is at 0 K, for perfectly ordered crystals, without zero-point energy, spin–orbit coupling, a Hubbard U or long-range dispersion forces."}, "values": {"volume_Å3_per_atom": 15.26, "density_g_per_cm3": 10.13, "formation_energy_eV_per_atom": -0.755, "band_gap_eV": 0.0, "magnetic_order": "none"}, "structure": {"cell": {"a": 4.086, "c": 7.311}, "sites": [["Rh", "4d", 0, 0.5, 0.25], ["Ti", "2a", 0, 0, 0], ["Sn", "2b", 0, 0, 0.5]], "relaxed_in": "PBEsol", "starting_structure": "a calculated one from the Open Quantum Materials Database", "before_relaxation": {"space_group": "I4/mmm", "cell": {"a": 4.146, "c": 7.364}, "sites": [["Rh", "4d", 0, 0.5, 0.25], ["Ti", "2a", 0, 0, 0], ["Sn", "2b", 0, 0, 0.5]]}}, "notes_on_the_results": {"notes": ["Relaxed Rh₂TiSn: space group I4/mmm, 4 atoms in the primitive cell, 15.26 Å³ per atom, 10.13 g/cm³", "Neighbours: Rh has 4 Ti at 2.74 Å, 4 Sn at 2.74 Å and 4 Rh at 2.89 Å [cuboctahedron]. Ti has 8 Rh at 2.74 Å and 4 Sn at 2.89 Å [cuboctahedron]. Sn has 8 Rh at 2.74 Å and 4 Ti at 2.89 Å [cuboctahedron].", "Formation energy: −0.755 eV per atom, from fcc Rh (space group Fm-3m), ω-Ti (space group P6/mmm; PBEsol puts this form 14 meV per atom lower than hcp Ti) and white Sn (space group I4_1/amd; PBEsol puts this form 26 meV per atom lower than grey Sn).", "Magnetism: no moments. No lower state came from starting with parallel or opposed spins.", "Band gap (PBEsol): none, so it is a metal. The density of states at the Fermi level, averaged over about 0.1 eV, is 0.49 per eV per atom."]}, "run_times": {"this_calculation": ["The learned potential PET-MAD, first guess at the structure, which DFT may not use (4 atoms): 10 s on 4 vCPUs (Intel Xeon).", "PBEsol single point, 8 runs: from 5 s (4 atoms, 600 k-points, light settings) to 13 s (8 atoms, 300 k-points, spin-polarised, light settings) on 4 vCPUs, summing to 66 s.", "PBEsol relaxation, 2 runs (4 atoms): 9 s (600 k-points, 6 steps) and 19 s (3,456 k-points, 4 steps) on 4 vCPUs (Intel Xeon).", "PBEsol single point with band energies (4 atoms, 800 k-points, bands at 301 k-points): 9 s on 4 vCPUs (Intel Xeon).", "Together these used 7.5 vCPU-minutes."]}}